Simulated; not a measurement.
{"formula": "BiCuOTe", "space_group": "P4/nmm", "property": "dielectric response", "method": {"name": "r²SCAN perturbation theory, at 0 K", "program": "dft", "known_error": "In our tests against measurements, in r²SCAN, electronic permittivities were typically 5% off (81 crystals)."}, "notes": ["The remaining notes are on the crystal's structure and ground state.", "r²SCAN puts Cu's and Ag's filled d levels too high, so such a compound's gap is typically 0.6 to 1.1 eV too narrow, and can close."], "caution": "Some of these results are doubtful; see the notes after them.", "values": {"static_permittivity": null, "electronic_permittivity": null, "ionic_permittivity": null, "refractive_index": null, "principal_refractive_indices": null, "birefringence": null, "reflectance_below_the_gap": null, "electronic_polarisability_Å3_per_formula_unit": null, "static_permittivity_tensor": null, "electronic_permittivity_tensor": null, "born_charges_e": null, "infrared_active_frequencies_cm-1": null, "permittivity_that_each_adds": null, "other_optical_frequencies_cm-1": null, "highest_polar_longitudinal_frequency_cm-1": null}, "structure": {"origin_choice": 2, "cell": {"a": 4.026, "c": 9.644}, "sites": [["Bi", "2c", 0.25, 0.25, 0.3741], ["Cu", "2a", 0.75, 0.25, 0], ["O", "2b", 0.75, 0.25, 0.5], ["Te", "2c", 0.25, 0.25, 0.8219]], "relaxed_in": "r²SCAN", "starting_structure": "a calculated one from the Materials Project"}, "ground_state": {"method": "r²SCAN", "program": "dft", "energy_above_hull_meV_per_atom": 24, "magnetic_order": "none"}, "notes_on_the_results": {"notes": ["The numbers that follow are only as calculated, and are too unsure to count as results. In r²SCAN the gap is only 0.06 eV, under our limit of 0.1 eV, below which the response to a field may not be converged.", "Electronic permittivity ε∞, with the ions held: 17.50 in the plane of a and b and 14.83 along c, with a mean of 16.61. Well below the gap and above the vibrations, the mean gives a refractive index of 4.075, and the birefringence is 0.332, with the lower index for a field along c. The least direct gap is only 0.36 eV in r²SCAN, whose gaps are usually too narrow, and spin–orbit coupling is left out, so the electronic permittivity and the figures that follow from it may be far off.", "Born charges in e, as means over directions: Bi +6.80, Cu +1.24, O −4.81, Te −3.24.", "Static permittivity, with the ions free and the cell held: 209 in the plane of a and b and 45.3 along c, with a mean of 154. Of the 138 that the ions add to the mean permittivity, 105 comes from the vibration at 31 cm⁻¹ (kinetic energy 48% Bi, 38% Te and 14% Cu), 11.5 from that at 102 cm⁻¹ (69% Cu and 26% Te) and 11.0 from that at 216 cm⁻¹ (91% O). The polar vibrations' mean frequency, weighted by what each adds and taken over inverse squares, is 35 cm⁻¹.", "Optical vibrations at Γ, without the longitudinal shift, in cm⁻¹: 31* (×2), 46 (×2), 55 (×2), 66*, 102* (×2), 118, 129 (×2), 134, 146, 147*, 216* (×2), 335, 372*, 375 (×2). Those marked * are infrared-active. The lowest optical vibration's kinetic energy is 48% Bi, 38% Te and 14% Cu, and the highest one's 100% O. With the field that a long polar wave brings, the highest frequency in any direction is 454 cm⁻¹, and that vibration's kinetic energy is 94% O.", "Spin–orbit coupling closes the gap in r²SCAN, so these values, which leave it out, may be far off."]}, "run_times": {"this_property": ["r²SCAN DFPT Γ-point phonons, permittivity and Born charges with their ground state (8 atoms, 256 k-points, 2,527-point k-mesh for the density and further k-points of its own for the field's response): 75 s on 16 vCPUs (AMD EPYC).", "r²SCAN DFPT Γ-point phonons with their ground state (8 atoms, 968 k-points): 93 s on 16 vCPUs (AMD EPYC).", "Together these used 45 vCPU-minutes."]}}